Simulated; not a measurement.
{"formula": "Zn2VO4", "space_group": "Imma", "property": "lattice thermal conductivity", "of": {"temperature_K": 300}, "method": {"name": "the phonons' Boltzmann equation with three-phonon, four-phonon and isotope scattering but none by spins, and wave-like tunnelling between branches, on forces from r²SCAN+U", "program": "The DFT code, phono3py 4.13 and FourPhonon 1.3, with our own scripts for the force constants", "known_error": "In our test of r²SCAN near 300 K on 44 crystals that are bonded in three dimensions, it lay typically 13% above single crystals' measured values and 50% above polycrystals', and one in ten was off by a factor of 2. None of those was a metal or a magnet, or held hydrogen."}, "notes": ["The crystal is taken as perfectly ordered, and any mixing of its elements on one kind of site, as in a solid solution, would usually lower the conductivity, and greatly if their masses differ widely.", "The conductivity is a mean over directions, for the perfect lattice as it is at 0 K, whether or not that survives to this temperature.", "The force constants were fitted to the forces in 50 randomly displaced supercells, with Born charges found by perturbation theory with PBEsol+U, on the crystal as relaxed in that, with a U of 2.4 eV on V.", "The strongest bonds set the cubic forces' share, which says little of a loosely held atom.", "The carriers' medians are weighted by the heat that each mode carries, and that of the free path needn't be the product of the other two. These medians follow whichever modes still carry the heat, so more scattering can raise them.", "Branches are counted from the lowest at each wavevector.", "The phonons' mesh has 490 wavevectors, and a listed mode's share of the heat is that of all its equivalent wavevectors together. The modes nearest Γ also stand for the longer waves that the mesh misses, so their shares, and those of the lowest frequencies, depend on the mesh.", "Tunnelling between branches is in the conductivity, and is left out of the shares of the heat and of the medians.", "The grains' walls are taken to scatter every phonon. The values by axis within one grain have the bulk crystal's tunnelling.", "An element's sites are numbered in the order in which the structure lists them.", "The heat capacity and the diffusivity too are the vibrations' alone.", "Wavevectors q are in the reciprocal axes of the conventional cell.", "The remaining notes are on the crystal's structure and ground state.", "r²SCAN+U can choose the wrong magnetic order, or give one to a crystal that really has none.", "A U can give moments to a compound with one d electron that really has none, as it does the metal SrVO₃, and VO₂, whose ions really pair."], "structure": {"cell": {"a": 5.929, "b": 5.934, "c": 8.405}, "sites": [["Zn", "4a", 0, 0, 0], ["Zn", "4e", 0, 0.25, 0.6173], ["V", "4c", 0.25, 0.25, 0.25], ["O", "8h", 0, 0.0259, 0.2535], ["O", "8i", 0.2387, 0.25, 0.0271]], "relaxed_in": "r²SCAN+U (U = 1 eV on V)", "starting_structure": "a calculated one from the Materials Project"}, "values": {"conductivity_W_per_m_K": 6.8, "conductivity_by_axis_W_per_m_K": {"a": 8.6, "b": 6.2, "c": 5.8}, "isotopically_pure_conductivity_W_per_m_K": 6.9, "conductivity_in_100_nm_grains_W_per_m_K": 4.5, "conductivity_by_axis_within_one_100_nm_grain_W_per_m_K": {"a": 5.8, "b": 3.7, "c": 3.9}, "frequency_below_which_heat_is_carried_in_100_nm_grains_cm-1": {"50%": 79, "90%": 274}, "percent_of_heat_by_the_lowest_three_branches_in_100_nm_grains": 66, "lattice_thermal_diffusivity_mm2_per_s": 2.2, "isochoric_heat_capacity_MJ_per_m3_K": 3.06, "heat_carriers": {"median_free_path_nm": 53, "median_speed_km_per_s": 3.3, "median_lifetime_ps": 13, "percent_of_heat_capacity_that_carries_half_the_heat": 0.48}, "frequency_below_which_heat_is_carried_cm-1": {"50%": 60, "90%": 210}, "percent_of_heat_by_frequency_cm-1": {"0 to 50": 27, "50 to 100": 50, "100 to 150": 7, "150 to 200": 4, "200 to 250": 5, "250 to 300": 2, "300 to 350": 2, "over 350": 3}, "percent_of_heat_by_branch": {"1": 28, "2": 33, "3": 18, "4": 2, "5": 2, "6": 1, "7 to 42": 17}, "modes_that_carry_the_most_heat": [{"branch": 1, "at": "q = (1/7, 1/7, 0)", "equivalent_wavevectors": 4, "frequency_cm-1": 42, "speed_km_per_s": 3.5, "lifetime_ps": 73, "percent_of_heat": 5.2}, {"branch": 3, "at": "q = (0, 1/7, 0)", "equivalent_wavevectors": 2, "frequency_cm-1": 56, "speed_km_per_s": 6.7, "lifetime_ps": 31, "percent_of_heat": 4.6}, {"branch": 3, "at": "q = (1/7, 0, 0)", "equivalent_wavevectors": 2, "frequency_cm-1": 55, "speed_km_per_s": 6.5, "lifetime_ps": 31, "percent_of_heat": 4.5}, {"branch": 2, "at": "q = (1/7, 1/7, 1/5)", "equivalent_wavevectors": 8, "frequency_cm-1": 52, "speed_km_per_s": 3.5, "lifetime_ps": 33, "percent_of_heat": 4.3}, {"branch": 2, "at": "q = (0, 1/7, 0)", "equivalent_wavevectors": 2, "frequency_cm-1": 31, "speed_km_per_s": 3.8, "lifetime_ps": 57, "percent_of_heat": 2.8}, {"branch": 3, "at": "q = (0, 0, 1/5)", "equivalent_wavevectors": 2, "frequency_cm-1": 53, "speed_km_per_s": 6.5, "lifetime_ps": 17, "percent_of_heat": 2.4}, {"branch": 3, "at": "q = (1/7, 0, 1/5)", "equivalent_wavevectors": 4, "frequency_cm-1": 79, "speed_km_per_s": 6.4, "lifetime_ps": 10, "percent_of_heat": 2.4}, {"branch": 1, "at": "q = (0, 0, 1/5)", "equivalent_wavevectors": 2, "frequency_cm-1": 30, "speed_km_per_s": 3.7, "lifetime_ps": 51, "percent_of_heat": 2.3}], "heat_capacity_weighted_anharmonic_linewidth_percent_of_frequency": 3.6, "cubic_forces_at_classical_thermal_displacements_percent_of_harmonic": 17, "four_phonon_percent_of_heat_carrying_phonons_scattering": 8, "tunnelling_percent_of_conductivity": 10}, "ground_state": {"method": "r²SCAN+U", "program": "dft", "energy_above_hull_meV_per_atom": 20, "magnetic_order": "antiferromagnetic"}, "notes_on_the_results": {"notes": ["The forces are those of the antiferromagnetic state that was calculated, at 0 K. Its spins or orbitals then have less symmetry than the crystal, so the fit averages the force constants over their domains, and misses the harmonic forces by 0.9%. Heat that the spins carry is left out, and so is their scattering of phonons. That scattering would lower the lattice's part, above all where the spins are disordered. In our test at 300 K, MnF₂, MnO and MnTe, and NiO and Fe₂O₃ with a U, came out at 0.7 to 1.4 times their measured conductivities, but Cr₂O₃ at 3.4 times.", "The conductivity would be 9% higher without four-phonon scattering, and unchanged in the relaxation-time approximation.", "Our own correction for the longest sound waves, which phono3py's mesh samples poorly, gives 16% of the conductivity.", "Tunnelling isn't calculated again for the mean values without four-phonon scattering, with one isotope of each element and in grains, but is held at 0.66 W/(m K).", "By the fitted force constants, the lowest optical mode at Γ is 88 cm⁻¹, with 87% of its kinetic energy on Zn (84% on Zn1) and 11% on V; and the lowest mode of the waves that double the cell, at q = (0, 1/2, 1/2), is 76 cm⁻¹, moving the atoms mostly along a, with 47% of its kinetic energy on Zn (34% on Zn2 and 13% on Zn1), 29% on V and 25% on O (12% on O2 and 12% on O1).", "A separate calculation of its harmonic spectrum, by frozen waves, found no imaginary mode at its own wavevectors."]}, "run_times": {"this_property": ["Drawing of randomly displaced supercells: 3 s on 4 vCPUs (AMD EPYC).", "r²SCAN+U single point, 12 runs (spin-polarised): from 5 s (112 atoms, 6 k-points) to 26 s (140 atoms, 12 k-points) on one H100 GPU, summing to 1.7 min.", "r²SCAN+U single point, 20 runs (spin-polarised): from 1.7 min (84 atoms, 6 k-points) to 15 min (140 atoms, 4 k-points) on 4 vCPUs, summing to 72 min.", "r²SCAN+U single point, 22 runs (spin-polarised): from 48 s (112 atoms, 6 k-points) to 6.6 min (140 atoms, 2×2×2 k-mesh) on 16 vCPUs, summing to 45 min.", "PBEsol+U single point, 2 runs (28 atoms, 32 k-points, spin-polarised): 14 to 17 s each on 4 vCPUs (AMD EPYC).", "PBEsol+U single point (28 atoms, 147 k-points, spin-polarised): 15 s on 16 vCPUs (AMD EPYC).", "PBEsol+U search for the lowest filling of the orbitals (28 atoms, 15 k-points, spin-polarised, light settings): 67 s on 4 vCPUs (AMD EPYC).", "PBEsol+U relaxation (28 atoms, 32 k-points, spin-polarised, 6 steps): 19 s on 16 vCPUs (AMD EPYC).", "PBEsol+U single point with band energies, 3 runs (28 atoms, 147 k-points, spin-polarised): from 18 s (bands at 42 k-points) to 27 s (bands at 82 k-points) on 16 vCPUs (AMD EPYC), summing to 65 s.", "PBEsol+U DFPT permittivity and Born charges with their ground state (28 atoms, 81 k-points, 160-point k-mesh for the field's response in a reduced basis, spin-polarised): 5.8 min on 32 vCPUs (Intel Xeon).", "phono3py and FourPhonon, phonon Boltzmann transport with three-phonon scattering and randomly sampled four-phonon processes, after a fit of force constants to given forces (14 atoms, 490 three-phonon q-points): 3.9 min on 16 vCPUs (AMD EPYC).", "Together these used 21 vCPU-hours and 1.7 min of an H100."]}}